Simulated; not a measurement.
{"formula": "GdMnFeGe2", "space_group": "I-4m2", "property": "relaxed structure and formation energy", "method": {"name": "r²SCAN", "program": "dft", "known_error": "On magnetic metals in our tests, it missed measured formation enthalpies by 0.08 eV per atom and volumes by 2% on average. Its competing phases and elements may have used any of our builds. Put on one zero, their energies agreed within 0.13 meV per atom in nine of ten, but about one magnetic run in fifty ended in another state."}, "notes": ["A learned potential took the relaxation's first steps, and DFT finished it. No distortion of lower symmetry was looked for, except any that an order of spins or orbitals brings, so the crystal may be unstable against one.", "The hull is built from a list of measured and predicted phases of these elements, in the same method. Most of those were relaxed by a learned potential and then loosely by DFT, which in a few left the potential's cell as it was.", "In our tests the cohesive energies of 22 transition metals missed by 0.4 eV per atom on average, and a compound carries its elements' errors in proportion.", "The states at the Fermi level are averaged over about 0.1 eV.", "Our list of phases has no other structure of this formula, so none was compared.", "r²SCAN puts the magnetic metals Cr, Fe and Co too low in energy beside many of their compounds, so one that has been made can seem unstable, most of all where that element is among its competing phases. In our tests, the formation energies of CoSb, Co₂P, Zr₂Co, HfCo₂, FeGe, FeSi and Cr₃Si lay about 0.1 to 0.2 eV per atom above measured ones, but those of Pt's alloys with Cr or Fe (CrPt₃, FePt, FePt₃ and Fe₃Pt) lay about as far below.", "r²SCAN can give a metal moments that are too large, or that the real one lacks, and can choose the wrong order."], "caution": "Some of these results are doubtful; see the notes after them.", "structure": {"cell": {"a": 4.019, "c": 10.809}, "sites": [["Gd", "2a", 0, 0, 0], ["Mn", "2c", 0, 0.5, 0.25], ["Fe", "2d", 0, 0.5, 0.75], ["Ge", "4e", 0, 0, 0.3833]], "relaxed_in": "r²SCAN", "before_relaxation": {"source": "a calculated one from the Open Quantum Materials Database", "space_group": "I-4m2", "cell": {"a": 3.938, "c": 10.707}, "sites": [["Gd", "2a", 0, 0, 0], ["Mn", "2c", 0, 0.5, 0.25], ["Fe", "2d", 0, 0.5, 0.75], ["Ge", "4e", 0, 0, 0.3789]]}}, "values": {"formation_energy_eV_per_atom": -0.504, "energy_above_hull_meV_per_atom": 9, "cohesive_energy_eV_per_atom": 4.44, "band_gap_eV": 0.0, "states_at_fermi_level_per_eV_per_atom": 0.2, "unenhanced_sommerfeld_coefficient_mJ_per_K2_per_mol_of_atoms": 0.47, "density_g_per_cm3": 7.86, "volume_Å3_per_atom": 17.46, "magnetic_order": "antiferromagnetic", "kind_of_order_is_decided_in_this_method": true, "net_moment_μB_per_formula_unit": 0.0, "dimensions_of_bonding": 3, "is_polar": false, "nearest_neighbours_Å": {"Fe–Ge": 2.47, "Mn–Ge": 2.47, "Gd–Ge": 3.11}, "neighbours": {"Gd": "8 Ge at 3.11 Å, 4 Mn at 3.37 Å and 4 Fe at 3.37 Å", "Mn": "4 Ge at 2.47 Å, 4 Fe at 2.84 Å and 4 Gd at 3.37 Å", "Fe": "4 Ge at 2.47 Å, 4 Mn at 2.84 Å and 4 Gd at 3.37 Å", "Ge": "2 Mn at 2.47 Å, 2 Fe at 2.47 Å, 1 Ge at 2.52 Å and 4 Gd at 3.11 Å"}, "lowest_mixture_of_other_formulas": [{"formula": "GdFe2Ge2", "space_group": "I4/mmm", "share_of_atoms": 0.5, "formation_energy_eV_per_atom": -0.449, "structure_is_from": "the Materials Project"}, {"formula": "GdMn2Ge2", "space_group": "I4/mmm", "share_of_atoms": 0.5, "formation_energy_eV_per_atom": -0.577, "structure_is_from": "the Materials Project"}], "energy_above_that_mixture_meV_per_atom": 9}, "notes_on_the_results": {"notes": ["The formation energy is relative to ferromagnetic hcp Gd, antiferromagnetic δ-Mn (lower in r²SCAN than its usual form), ferromagnetic bcc Fe and diamond Ge.", "The relaxed crystal is itself among the listed phases, one built by analogy with a form of NdMnFeGe₂.", "In its magnetic order, a distortion strains the crystal by up to 1.5% and shifts atoms by up to 0.07 Å, which is averaged out in the structure that is given.", "It has no gap, as the valence and conduction bands overlap, by at least 0.24 eV."]}, "run_times": {"relaxation_and_ground_state": ["The learned potential PET-OMat, first guess at the structure, which DFT may not use (5 atoms): 9 s on 4 vCPUs (Intel Xeon).", "r²SCAN single point, 10 runs (spin-polarised): from 15 s (5 atoms, 128 k-points) to 66 s (5 atoms, 972 k-points) on 4 vCPUs (Intel Xeon), summing to 5.4 min.", "r²SCAN single point, 9 runs (10 atoms, spin-polarised): from 6 s (288 k-points, light settings) to 46 s (588 k-points) on 16 vCPUs, summing to 2.9 min.", "r²SCAN relaxation (5 atoms, 512 k-points, spin-polarised, 5 steps): 44 s on 4 vCPUs (Intel Xeon).", "r²SCAN relaxation, 4 runs (spin-polarised): from 19 s (5 atoms, 512 k-points, 6 steps) to 56 s (10 atoms, 240 k-points, 6 steps) on 16 vCPUs (Intel Xeon), summing to 2.5 min.", "r²SCAN single point with band energies, 3 runs (10 atoms, 588 k-points, spin-polarised): from 16 s (bands at 30 k-points) to 2.3 min (bands at 314 k-points) on 16 vCPUs, summing to 3.4 min.", "Together these used 2.8 vCPU-hours."]}}